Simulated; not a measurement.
{"formula": "YSbSe3", "space_group": "P2_1/m", "property": "one free layer's structure and bands, and the energy to peel it off the crystal", "method": {"name": "r²SCAN+rVV10, with HSE06 for the gap that is marked so", "program": "dft", "known_error": "In our tests its exfoliation energies lay within the wide scatter of measurements for three crystals and 35% under the one measurement for a fourth, the gaps of 11 monolayers were on average a fifth narrower than tunnelling spectra give on a substrate (which itself narrows them), and the ionisation energies of three dichalcogenides were within 0.15 eV of the usual values on a substrate, so that with the narrow gaps their affinities came out 0.4 to 0.6 eV too large, while wide-gap BN's ionisation energy was 1.5 eV too small. Those tests were all without HSE06."}, "notes": ["Here k is in the reciprocal vectors of the layer's cell.", "The layer's other figures leave out spin–orbit coupling.", "The shortest contact between the crystal's layers is Se–Se.", "The layer was relaxed with about 14 Å of vacuum between its images, keeping its symmetry, and wasn't tested for distortions or unstable vibrations. Its cell is converged to about 0.3% by its stress, with any steps made between relaxations in fixed cells.", "The space group and the ground state are the bulk crystal's, as are the sizes of the errors in the later notes, though their warnings about the method hold for the layer too.", "The remaining notes are on the crystal's structure and ground state.", "Without spin–orbit coupling, a narrow gap in r²SCAN+rVV10 of a compound of Sb, Te, Hg or Tl can be too wide as well as too narrow."], "caution": "Some of these results are doubtful; see the notes after them.", "values": {"exfoliation_energy_meV_per_Å2": 16.5, "exfoliation_energy_meV_per_atom": 48, "layer_band_gap_eV": 1.18, "layer_gap_is_direct": false, "layer_least_direct_gap_eV": 1.63, "layer_valence_top_at": "a point near k = (0.05, 0.5)", "layer_conduction_bottom_at": "Γ", "layer_band_gap_hse06_eV": 1.46, "layer_band_gap_with_spin_orbit_eV": 1.13, "layer_ionisation_energy_eV": 5.89, "layer_electron_affinity_eV": 4.72, "layer_magnetic_order": "none", "layer_thickness_between_outermost_nuclei_Å": 6.72, "layer_strain_when_freed_percent": {"least": -0.6, "greatest": -0.1}, "layer_spacing_in_the_crystal_Å": 9.69, "shortest_contact_between_layers_Å": 3.83}, "structure": {"free_layer": {"layer_group_in_its_standard_setting": "p2_1/m11", "cell": {"a": 4.039, "b": 7.192, "gamma": 90.0}, "columns": ["element", "x", "y", "height_Å"], "atoms": [["Y", 0.25, 0.9252, -1.767], ["Y", 0.75, 0.0748, 1.767], ["Sb", 0.75, 0.4134, -2.004], ["Sb", 0.25, 0.5866, 2.004], ["Se", 0.25, 0.583, -3.361], ["Se", 0.75, 0.0978, -3.334], ["Se", 0.75, 0.7688, -0.061], ["Se", 0.25, 0.2312, 0.061], ["Se", 0.25, 0.9022, 3.334], ["Se", 0.75, 0.417, 3.361]], "relaxed_in": "r²SCAN+rVV10"}, "bulk_crystal": {"cell": {"a": 7.237, "b": 4.044, "c": 9.69, "beta": 90.37}, "sites": [["Y", "2e", 0.0745, 0.25, 0.1839], ["Sb", "2e", 0.4128, 0.25, 0.7979], ["Se", "2e", 0.1, 0.25, 0.6569], ["Se", "2e", 0.4211, 0.25, 0.3424], ["Se", "2e", 0.7718, 0.25, 0.9921]], "relaxed_in": "r²SCAN+rVV10", "starting_structure": "a calculated one from the Alexandria database"}}, "ground_state": {"method": "r²SCAN+rVV10", "program": "dft", "energy_above_hull_meV_per_atom": 30, "magnetic_order": "none"}, "notes_on_the_results": {"notes": ["Where the edges lie is less sure than the gap, since other valleys may come close.", "In HSE06, by the DFT code, at the same positions and without spin–orbit coupling, the layer's gap is 1.46 eV, indirect by 0.48 eV. The crystal's gap in HSE06 is 1.33 eV.", "In the DFT code's r²SCAN+rVV10, the layer's gap is 1.13 eV with spin–orbit coupling and 1.18 eV without."]}, "run_times": {"this_property": ["r²SCAN+rVV10 single point, 11 runs (10 atoms): from 13 s (15 k-points, cell with vacuum) to 23 s (72 k-points) on 4 vCPUs (AMD EPYC), summing to 3.1 min.", "r²SCAN+rVV10 relaxation in a fixed cell, 4 runs (10 atoms, 24 k-points, cell with vacuum): from 11 s to 18 s (both of those: 6 steps) on 16 vCPUs (AMD EPYC), summing to 56 s.", "r²SCAN+rVV10 single point with band energies, 5 runs (10 atoms): from 8 s (24 k-points, bands at 16 k-points, cell with vacuum) to 13 s (24 k-points, bands at 31 k-points, cell with vacuum) on 16 vCPUs (AMD EPYC), summing to 53 s.", "r²SCAN+rVV10 single point with band energies (10 atoms, 18 k-points, bands at 16 k-points): 21 s on 4 vCPUs (AMD EPYC).", "HSE06 single point with band energies (10 atoms, 30 k-points, bands at 2 k-points): 35 s on 32 vCPUs (AMD EPYC).", "HSE06 single point with band energies (10 atoms, 72 k-points, bands at 3 k-points): 48 s on 16 vCPUs (AMD EPYC).", "r²SCAN+rVV10+SOC single point with band energies (10 atoms, 15 k-points, bands at 17 k-points, cell with vacuum): 31 s on 16 vCPUs (AMD EPYC).", "Together these used 83 vCPU-minutes."]}}